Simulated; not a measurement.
{"material": "amorphous Lu₂O₃ on Ge", "family": "amorphous insulators on silicon, germanium and other cubic channels", "design": {"channel": "Ge", "host": "Lu", "guest": null, "share": 0.3, "nitrogen": 0}, "what": "band alignment of amorphous Lu₂O₃ and Ge(001), as the mean of 10 stacks", "method": "A stack is periodic, with two abrupt interfaces on Ge(001), and has no native oxide, interlayer, hydrogen or fixed charge. The insulator has just enough extra anions to take the electrons of the faces' cut bonds. The insulator was melted and quenched between the faces by the learned potential PET-MAD, with every mass set to 25 u, under restraints that keep the channel whole, its back bonds free of anions, the anions apart and the film unpolarised. Then r²SCAN relaxed it for up to about eight steps at one k-point, with the channel's inner planes held, and lined up the two sides by the potentials at their atoms. The insulator's edges are medians over 6 cells of the glass alone, which PET-MAD quenched and r²SCAN relaxed. They are from PBE0 with 1/ε∞ of exact exchange, in one snapshot of PET-MAD's zero-point and 300 K vibrations. The channel's edges are HSE06's at r²SCAN's lattice, with the valence edge raised as spin–orbit coupling raises r²SCAN's. The code is our DFT code, but for the channel's lattice and spin–orbit shift and the glass's ε∞, which are VASP's. The optical permittivity is from r²SCAN in VASP.", "check_against_measurements": {"summary": "This method failed its check, against internal photoemission from one group on 12 channels and photoemission from seven groups on silicon. Between channels, a change in the insulator's conduction edge over the channel's valence edge was 0.68 eV off (root mean square), where 0.5 was allowed and predicting no change gives 0.70. A change of insulator was 0.69 eV off for electrons, against 0.64, and 0.87 for holes, against 0.92. Without silica, both were about twice as far off as predicting no change. Against internal photoemission, the conduction edges of insulators other than silica lay 0.5 eV too low on silicon, on average, and 0.5 eV too high on germanium. Barriers for holes were 0.7 eV too high on average, and Al₂O₃'s and HfO₂'s on silicon 0.9 to 2.3 eV too high. Nine of the alloy channels weren't compared, SiGe among them. The channel's gap, which the barrier for electrons subtracts, is unchecked, as are the density, the permittivity and the bonds.", "properties": {}}, "caveats": ["The potential feels no long-range field, and it sets where the ions near the interface end up, and so the interface's dipole. Melting eight pairs again in r²SCAN moved their mean barriers by up to 0.7 eV, and the standard errors leave that out.", "A stack has a gap if r²SCAN gives it over 0.3 eV at its one k-point. The others are averaged in, and the mean is unsound if they are the majority.", "By our own rule, a cell is partly crystallised if its cations' strongest Bragg peak is over half a perfect crystal's. Glassy ones have 0.15 to 0.4 of it, and some lie between.", "The hybrid's gaps of these glasses can miss those of real films by about 2 eV either way. Silica's is 9.9 eV against a measured 8.9 (Afanas'ev and Stesmans, 2000)."], "percent_of_stacks_with_a_gap": 80.0, "channel_gap_ev": 0.618, "values": {"electron_barrier_ev": 2.589, "hole_barrier_ev": 2.287, "insulator_gap_ev": 5.494, "density_g_cm3": 9.266, "optical_permittivity": 3.665}, "standard_errors_of_sampling": {"electron_barrier_ev": 0.168, "hole_barrier_ev": 0.152, "insulator_gap_ev": 0.098, "density_g_cm3": 0.089, "optical_permittivity": 0.029}, "standard_deviation_between_stacks_ev": 0.465, "with_the_glass_edges_from": {"r2scan": {"electron_barrier_ev": 1.971, "hole_barrier_ev": 1.049}, "hse06": {"electron_barrier_ev": 2.262, "hole_barrier_ev": 1.923}, "dielectric_dependent_pbe0_at_rest": {"electron_barrier_ev": 2.673, "hole_barrier_ev": 2.454}}, "partly_crystallised_but_counted_with_the_rest": {"stacks": "0 of 10", "cells_of_the_glass": "2 of 6"}, "definitions": "The barrier for holes is the channel's valence edge less the insulator's, and that for electrons is the insulator's conduction edge less the channel's. By our own rule, the glass's valence edge passes over one filled level for every 20 anions, which in oxides usually puts it 0.2 to 0.7 eV under the highest, and with nitrogen can put it further. Its conduction edge passes over up to as many empty levels that are spread over fewer than ten atoms.", "run_times": ["r²SCAN and HSE06 on the channel's crystal in our DFT code (8 atoms): 44 s on 16 vCPUs (Intel Xeon).", "melt, quench and vibrations of the glass with PET-MAD, 6 runs (100 atoms): 776 to 1,995 s each on 4 vCPUs (AMD EPYC, Intel Xeon).", "r²SCAN relaxation of the glass in our DFT code, 6 runs (100 atoms): 135 to 831 s each on 16 vCPUs (AMD EPYC).", "levels of the glass in our DFT code, once with HSE06 and twice with dielectric-dependent PBE0, 6 runs (100 atoms): 531 to 915 s each on 16 vCPUs (AMD EPYC, Intel Xeon).", "melt and quench of the insulator on the channel with PET-MAD, 10 runs (224 atoms): 529 to 1,163 s each on 16 vCPUs (AMD EPYC, Intel Xeon).", "r²SCAN relaxation of the stack in our DFT code, 10 runs (224 atoms): 312 to 574 s each on 16 vCPUs (AMD EPYC, Intel Xeon)."]}